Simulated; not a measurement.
{"material": "amorphous SiO₂/largely crystalline HfO₂ with an oxide layer of 50% Ta and 50% Y, at 3.6×10¹⁴ cations/cm²", "family": "thinner and thicker dipole layers between amorphous silica and largely crystalline hafnia", "design": {"dopant": "Y", "codopant": "Ta", "share": 50, "cations": 4}, "added_cations_1e14_per_cm2": {"Ta": 1.81, "Y": 1.81}, "method": "Learned potentials made this structure. NEP89 quenched the two films, and PET-MAD relaxed them, and then, with every mass set to 25 u, melted the middle of the stack at 5000 K, held it at 3200 K for 4.5 ps, cooled it to 1400 K in 9 ps and then to 100 K, and relaxed it. r²SCAN at 500 eV (PAW, Γ point, dipole correction) then relaxed it for up to 12 steps, towards 0.12 eV/Å. Atoms tagged 0 stayed where the potentials put them, and those tagged 2 moved as one body. The undoped stacks' and crystalline oxides' values were calculated beforehand in the DFT code, with the same PAW files. A threshold shift is the vacuum step of a blank, which is the same stack with a layer of HfO₂, less this stack's. The blank's layer has as many cations as this one. What HSE06 adds to the blank is taken from a blank with eight. No cell was tested for whether bonds still join the silica to the hafnia.", "check_against_measurements": "At this dose the method failed its check. With La, Al and Y, mean shifts from the blank were 0.165 V off, where predicting no shift gives 0.166, though the three came out in the measured order. From the stack with no layer, which wasn't the check's zero, they were 0.05 V off. The measured values were interpolated or scaled from other doses, and the other elements and quantities are unchecked at this one. Measured with Ta alone, in other stacks: about +0.1 V from a cap of unknown dose (Sato et al., VLSI Symposium 2008). Measured with Y alone, in other stacks: −0.14 V for 0.1 nm of its oxide, and −0.22 V for 0.7 nm (Zheng et al., IEEE Transactions on Electron Devices, 2022).", "limits": "There is no silicon channel, gate metal or fixed charge, and the layer was put at the interface by hand. The potentials have no explicit long-range electrostatics. PET-MAD's energies favour large dipoles more than r²SCAN's do, so it probably exaggerates differences between layers. The slab's free faces can set its gap. The melt's height is fixed by an assumed volume for each oxide, which the added thickness mostly repeats.", "note": "This is one small glass. Its step scatters from glass to glass by 0.6 to 1.2 V, depending on the layer, so only the mean of many is a prediction. A state's shares are as the DFT code divides it among the atoms, and another division would give other shares.", "zero_of_the_shifts": "The blank only adds HfO₂ to HfO₂, which should shift nothing, yet its vacuum step lies 0.21 ± 0.05 V from that of the stack with no layer, for an unknown cause. So the zero of these shifts is unsure by about that much, and those from the blank were mostly more negative than the measured ones. This layer's mean shift is negative from the blank and positive from the stack with no layer, so the calculation doesn't show which way it moves a threshold.", "threshold_shift_of_all_cells_V": {"mean": -0.13, "standard_error": 0.082, "cells": 127, "mean_from_the_stack_with_no_layer": 0.084}, "r2SCAN": {"vacuum_step_hafnia_less_silica_eV": -1.359, "slab_gap_eV": 4.306, "highest_filled_state_shares": {"O": 0.95, "Si": 0.0, "Hf": 0.04, "Y": 0.0, "Ta": 0.0}, "lowest_empty_state_shares": {"O": 0.38, "Si": 0.0, "Hf": 0.61, "Y": 0.0, "Ta": 0.01}, "threshold_shift_V": -0.254, "largest_force_left_eV_per_angstrom": 0.099, "dopants": {"Ta": {"effective_coordination_number": 4.84, "oxygen_bond_angstrom": 1.933, "share_of_its_oxygens_on_Si": 0.36, "share_of_its_oxygens_on_Hf": 0.64}, "Y": {"effective_coordination_number": 5.04, "oxygen_bond_angstrom": 2.245, "share_of_its_oxygens_on_Si": 0.6, "share_of_its_oxygens_on_Hf": 0.3}}, "Si_O_Si_bridges": 43, "oxygens_on_one_Si": 10, "O_O_bonds": 0}, "structure_from_the_learned_potentials": {"cell_angstrom": [10.5, 10.5, 28.0], "elements": "O O O O O O Si O O O O Si O Si O O O O O O Si Si O O O Si O O Si Si O O Si O O O Si Si O O O Si O Si O Si O O O O O Si Si Si O O Si Si O Si O Si O Si O O O Si O O O Si O Hf Hf O O Hf O Hf Hf O O Hf O O Hf O O O O O Hf Hf Hf O O O O O O Hf O Hf O O O Hf O Hf O Hf Hf Hf O O Hf O O O O O O Hf O O O O O O O O Hf O O O Hf Hf O O Hf Hf O O O Y O Ta O O O Ta O O Y O", "tags": "011100101001001010101011100101000010110010110100011001110010010011011101122211221122222221111111222122221222111221111121211112221121122121222111111111111111", "positions_angstrom": [[5.513, 0.102, 5.634], [9.544, 0.638, 9.956], [7.394, 7.569, 16.863], [6.67, 6.901, 10.013], [1.048, 9.253, 6.397], [4.401, 6.578, 8.522], [4.353, 3.838, 9.786], [0.268, 1.223, 5.592], [6.589, 3.334, 13.161], [9.171, 1.807, 7.579], [7.974, 6.078, 5.464], [6.154, 2.291, 12.026], [6.774, 4.021, 6.443], [9.333, 6.546, 8.206], [7.527, 1.381, 11.542], [2.059, 8.61, 8.711], [8.152, 9.028, 10.992], [5.366, 3.629, 8.524], [9.294, 6.819, 9.789], [2.837, 3.448, 9.084], [5.37, 7.533, 9.362], [8.251, 4.642, 6.243], [2.804, 5.875, 12.76], [3.819, 7.888, 14.376], [5.294, 3.07, 10.856], [6.03, 10.327, 8.648], [4.247, 4.987, 6.48], [5.85, 10.471, 10.247], [10.263, 1.562, 8.731], [2.815, 8.657, 10.185], [8.074, 7.434, 7.651], [4.642, 2.486, 6.225], [9.298, 1.867, 5.959], [9.106, 3.44, 5.521], [8.094, 6.632, 12.151], [2.879, 0.58, 6.133], [4.762, 10.315, 11.501], [2.558, 5.957, 11.178], [4.71, 0.629, 8.107], [7.489, 8.835, 5.538], [2.49, 2.708, 14.316], [4.408, 0.924, 6.517], [2.028, 7.498, 10.988], [1.408, 2.925, 13.135], [7.22, 0.104, 7.594], [3.444, 6.274, 14.176], [5.75, 8.758, 8.411], [9.016, 5.047, 7.632], [2.831, 7.26, 6.577], [1.988, 2.92, 11.605], [3.192, 10.105, 10.914], [1.318, 0.357, 6.513], [1.547, 7.996, 7.303], [1.584, 3.549, 10.15], [9.116, 9.494, 15.216], [1.328, 5.113, 10.52], [7.268, 7.373, 6.218], [4.265, 6.544, 6.9], [5.252, 9.162, 12.548], [5.257, 3.793, 6.912], [1.049, 0.831, 8.05], [5.277, 8.616, 14.086], [5.643, 7.14, 6.258], [7.098, 10.354, 5.982], [5.008, 1.155, 12.378], [4.332, 8.086, 10.426], [0.276, 7.023, 7.586], [8.615, 0.188, 11.236], [1.338, 9.72, 14.677], [0.273, 2.904, 9.47], [8.124, 0.929, 5.321], [8.064, 7.331, 10.727], [9.659, 1.953, 18.469], [0.346, 1.859, 22.249], [0.346, 7.114, 22.247], [5.598, 3.012, 22.67], [3.919, 5.234, 10.571], [5.316, 0.088, 16.922], [9.1, 8.264, 22.672], [9.097, 9.699, 21.143], [9.516, 3.237, 16.846], [1.839, 1.626, 17.543], [2.091, 8.261, 22.673], [7.346, 7.115, 22.252], [7.345, 0.61, 20.662], [3.845, 0.61, 20.66], [2.096, 4.448, 21.15], [5.596, 8.263, 22.679], [9.096, 5.821, 22.62], [5.592, 4.503, 19.002], [3.54, 9.342, 16.83], [2.149, 9.709, 19.139], [3.787, 8.571, 18.662], [1.846, 8.316, 16.087], [7.788, 1.116, 18.603], [9.124, 7.22, 18.688], [7.349, 3.336, 20.856], [3.846, 5.861, 20.665], [0.349, 5.852, 20.667], [2.466, 7.084, 17.939], [0.348, 3.327, 20.858], [3.845, 7.112, 22.251], [5.593, 0.572, 22.617], [2.095, 9.697, 21.142], [4.524, 1.876, 16.306], [0.346, 8.576, 20.849], [2.099, 5.819, 22.622], [5.598, 4.452, 21.146], [4.656, 5.343, 14.546], [0.625, 0.436, 18.508], [6.463, 7.506, 14.137], [5.596, 9.7, 21.148], [9.1, 4.45, 21.149], [7.157, 6.216, 18.22], [5.156, 7.0, 18.476], [9.232, 4.663, 18.459], [2.596, 2.867, 16.263], [5.376, 9.691, 18.874], [2.094, 3.009, 22.678], [0.651, 4.326, 13.539], [3.846, 3.335, 20.861], [2.116, 6.366, 15.163], [5.855, 1.669, 18.49], [3.729, 5.499, 18.54], [3.842, 4.247, 17.02], [9.095, 0.569, 22.616], [3.847, 8.583, 20.863], [0.345, 0.602, 20.664], [9.018, 4.686, 15.346], [9.142, 9.974, 18.98], [7.345, 5.862, 20.668], [0.477, 9.409, 17.175], [8.897, 8.778, 17.23], [9.096, 3.011, 22.675], [5.594, 5.821, 22.62], [6.67, 5.009, 16.671], [7.346, 1.866, 22.245], [0.244, 5.98, 18.42], [7.345, 8.583, 20.861], [2.095, 0.567, 22.614], [3.845, 1.862, 22.246], [5.727, 3.288, 17.314], [1.932, 4.768, 19.074], [0.867, 4.216, 16.501], [10.145, 1.598, 15.749], [6.775, 5.194, 14.317], [9.289, 10.316, 12.718], [10.344, 0.308, 14.417], [7.382, 10.31, 17.177], [0.142, 6.931, 16.567], [10.04, 6.999, 13.978], [0.159, 5.572, 14.902], [7.626, 2.569, 16.976], [5.568, 9.809, 15.113], [8.391, 8.326, 13.458], [0.397, 1.671, 13.173]]}, "structure_after_r2SCAN": {"cell_angstrom": [10.5, 10.5, 28.0], "elements": "O O O O O O Si O O O O Si O Si O O O O O O Si Si O O O Si O O Si Si O O Si O O O Si Si O O O Si O Si O Si O O O O O Si Si Si O O Si Si O Si O Si O Si O O O Si O O O Si O Hf Hf O O Hf O Hf Hf O O Hf O O Hf O O O O O Hf Hf Hf O O O O O O Hf O Hf O O O Hf O Hf O Hf Hf Hf O O Hf O O O O O O Hf O O O O O O O O Hf O O O Hf Hf O O Hf Hf O O O Y O Ta O O O Ta O O Y O", "tags": "011100101001001010101011100101000010110010110100011001110010010011011101122211221122222221111111222122221222111221111121211112221121122121222111111111111111", "positions_angstrom": [[5.513, 0.102, 5.634], [9.542, 0.622, 9.934], [7.32, 7.523, 16.766], [6.658, 6.86, 9.978], [1.048, 9.253, 6.397], [4.401, 6.578, 8.522], [4.345, 3.825, 9.781], [0.268, 1.223, 5.592], [6.595, 3.287, 13.132], [9.171, 1.807, 7.579], [7.974, 6.078, 5.464], [6.14, 2.254, 12.002], [6.774, 4.021, 6.443], [9.333, 6.546, 8.206], [7.513, 1.354, 11.505], [2.059, 8.61, 8.711], [8.135, 8.991, 10.94], [5.366, 3.629, 8.524], [9.291, 6.785, 9.79], [2.837, 3.448, 9.084], [5.368, 7.532, 9.353], [8.251, 4.642, 6.243], [2.748, 5.821, 12.727], [3.786, 7.841, 14.282], [5.268, 3.032, 10.845], [6.03, 10.327, 8.648], [4.247, 4.987, 6.48], [5.846, 10.467, 10.242], [10.263, 1.562, 8.731], [2.816, 8.65, 10.18], [8.074, 7.434, 7.651], [4.642, 2.486, 6.225], [9.298, 1.867, 5.959], [9.106, 3.44, 5.521], [8.038, 6.59, 12.118], [2.879, 0.58, 6.133], [4.755, 10.298, 11.484], [2.541, 5.939, 11.148], [4.71, 0.629, 8.107], [7.489, 8.835, 5.538], [2.442, 2.627, 14.243], [4.408, 0.924, 6.517], [2.034, 7.488, 10.978], [1.365, 2.867, 13.069], [7.22, 0.104, 7.594], [3.409, 6.227, 14.128], [5.75, 8.758, 8.411], [9.016, 5.047, 7.632], [2.831, 7.26, 6.577], [1.977, 2.891, 11.558], [3.181, 10.096, 10.909], [1.318, 0.357, 6.513], [1.547, 7.996, 7.303], [1.572, 3.545, 10.123], [9.072, 9.458, 15.144], [1.314, 5.109, 10.474], [7.268, 7.373, 6.218], [4.265, 6.544, 6.9], [5.272, 9.132, 12.499], [5.257, 3.793, 6.912], [1.049, 0.831, 8.05], [5.246, 8.567, 14.024], [5.643, 7.14, 6.258], [7.098, 10.354, 5.982], [5.001, 1.124, 12.377], [4.334, 8.086, 10.417], [0.276, 7.023, 7.586], [8.591, 0.157, 11.193], [1.306, 9.674, 14.592], [0.257, 2.913, 9.45], [8.124, 0.929, 5.321], [8.042, 7.293, 10.697], [9.588, 1.902, 18.351], [0.264, 1.814, 22.135], [0.265, 7.069, 22.133], [5.517, 2.968, 22.557], [3.917, 5.226, 10.56], [5.229, 0.052, 16.829], [9.018, 8.219, 22.558], [9.015, 9.654, 21.03], [9.438, 3.204, 16.757], [1.788, 1.568, 17.467], [2.009, 8.217, 22.56], [7.264, 7.071, 22.138], [7.264, 0.565, 20.549], [3.764, 0.565, 20.547], [2.015, 4.404, 21.037], [5.515, 8.219, 22.566], [9.015, 5.777, 22.507], [5.51, 4.454, 18.892], [3.47, 9.289, 16.735], [2.072, 9.661, 19.03], [3.714, 8.519, 18.561], [1.77, 8.27, 15.999], [7.711, 1.074, 18.486], [9.055, 7.172, 18.59], [7.268, 3.291, 20.742], [3.764, 5.816, 20.552], [0.268, 5.808, 20.554], [2.364, 7.041, 17.876], [0.266, 3.282, 20.744], [3.764, 7.067, 22.138], [5.512, 0.527, 22.504], [2.013, 9.652, 21.028], [4.444, 1.834, 16.21], [0.264, 8.532, 20.735], [2.017, 5.775, 22.508], [5.516, 4.408, 21.032], [4.627, 5.297, 14.482], [0.552, 0.381, 18.401], [6.434, 7.47, 14.092], [5.514, 9.656, 21.034], [9.018, 4.406, 21.036], [7.078, 6.166, 18.115], [5.075, 6.948, 18.35], [9.172, 4.611, 18.368], [2.523, 2.814, 16.185], [5.297, 9.642, 18.774], [2.013, 2.964, 22.565], [0.612, 4.268, 13.462], [3.765, 3.29, 20.747], [2.085, 6.311, 15.117], [5.783, 1.632, 18.381], [3.646, 5.451, 18.43], [3.766, 4.204, 16.914], [9.013, 0.524, 22.502], [3.765, 8.539, 20.749], [0.264, 0.558, 20.55], [8.964, 4.667, 15.247], [9.061, 9.931, 18.875], [7.263, 5.818, 20.554], [0.403, 9.347, 17.084], [8.815, 8.732, 17.14], [9.015, 2.967, 22.562], [5.513, 5.777, 22.506], [6.626, 4.956, 16.578], [7.265, 1.821, 22.131], [0.184, 5.941, 18.321], [7.264, 8.539, 20.747], [2.013, 0.522, 22.5], [3.764, 1.817, 22.133], [5.653, 3.245, 17.202], [1.858, 4.707, 18.964], [0.798, 4.16, 16.403], [10.114, 1.559, 15.667], [6.754, 5.169, 14.222], [9.251, 10.274, 12.669], [10.315, 0.266, 14.34], [7.3, 10.259, 17.078], [0.071, 6.871, 16.465], [10.039, 6.976, 13.874], [0.113, 5.532, 14.809], [7.556, 2.512, 16.86], [5.514, 9.769, 15.041], [8.358, 8.296, 13.399], [0.343, 1.621, 13.076]]}, "run_times": ["melt and quench of 2 cells with the learned potential PET-MAD, 64 runs (156 atoms): 2,221 to 5,518 s each on 4 vCPUs (AMD EPYC, Intel Xeon).", "r²SCAN relaxation, 127 runs (156 atoms): 96 to 543 s each on 16 vCPUs (AMD EPYC, Intel Xeon).", "HSE06 single point, 4 runs (156 atoms): 345 to 803 s each on 16 vCPUs (AMD EPYC, Intel Xeon)."]}